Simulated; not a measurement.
{"formula": "LaAl3", "space_group": "Cmcm", "property": "optical response and colour of a metal", "method": {"name": "r²SCAN", "program": "dft", "known_error": "In our tests on 21 metals, its reflectance near 633 nm missed the measured one by 4 percentage points in the median, but by 19 to 28 in copper, TiN and AuAl₂, and in an earlier test by 38 in VN."}, "notes": ["The spectrum is that of independent particles, without local fields or spin–orbit coupling. The free electrons' damping isn't calculated, but taken as 0.1 eV. The transitions between bands are smeared by 0.1 eV, and their lifetimes, which would smooth peaks and dips, are left out.", "A reflectance is a flat surface's at normal incidence, and the colour is that of its mirror reflection in daylight. They and ε are means over polarisations. The film is free-standing and has that mean ε, and the sunlight is AM1.5G. The sphere is far smaller than the wavelength, and a value for a range is a mean over photon energy.", "r²SCAN misplaces the f levels of La, so the transitions from or to them are unreliable.", "The lowest plasmon is taken as the first energy at which ε₁ rises through zero with an ε₂ under 2, or under 5 if that zero is sharp. The strongest peak of energy loss can lie far higher. Over 8 eV ε₁ often grazes zero, so the plasmon can be many eV wide, and another zero could have counted. Its energy hasn't been tested against measurement."], "caution": "The crystal's structure or ground state is in some doubt; see the notes after the results.", "structure": {"cell": {"a": 4.371, "b": 18.733, "c": 4.424}, "sites": [["La", "4c", 0, 0.1061, 0.25], ["Al", "4c", 0, 0.331, 0.25], ["Al", "4c", 0, 0.4675, 0.25], ["Al", "4c", 0, 0.7493, 0.25]], "relaxed_in": "r²SCAN", "starting_structure": "a calculated one from the Open Quantum Materials Database"}, "values": {"unscreened_plasma_energy_of_free_electrons_eV": 2.47, "least_unscreened_plasma_energy_over_polarisations_eV": 2.08, "polarisation_of_plasmon_and_onset": "along a", "lowest_plasmon_eV": 13.27, "interband_onset_eV": null, "reflectance_percent": {"450 nm": 59, "550 nm": 60, "633 nm": 60, "650 nm": 60}, "permittivity_at_633_nm": {"ε1": -1.5, "ε2": 28}, "interband_ε2": {"0.5 eV": 61, "0.75 eV": 51, "1 eV": 46, "1.25 eV": 39, "1.5 eV": 33, "2 eV": 28, "3 eV": 17, "5 eV": 7.5}, "plasmonic_quality_−ε1/ε2_at_633_nm": 0.05, "colour_CIELAB": {"L*": 82, "a*": 0, "b*": 1, "C*": 1}, "sunlight_absorbed_by_an_opaque_piece_percent": 39, "daylight_through_a_10_nm_film_percent": 17, "width_of_hyperbolic_range_eV": 0.0, "absorption_of_a_small_sphere_in_water_um2_per_um3": {"400 to 700 nm": 12, "700 to 1350 nm": 3.9}, "mean_interband_ε2_from_800_to_2500_nm": 45}, "ground_state": {"method": "r²SCAN", "program": "dft", "energy_above_hull_meV_per_atom": 9, "magnetic_order": "none"}, "notes_on_the_results": {"notes": ["The free electrons' plasma energy is 2.47 eV (2.7 along a, 2.1 along b and 2.5 along c). The plasmon is given for light polarised along a, where the crystal conducts best. That polarisation's ε₁ first rises through zero at 0.41 eV, but with an ε₂ of 83 that is too damped to count as a plasmon. The lowest zero that is sharp, or has little loss, is the plasmon at 13.27 eV.", "For light polarised along a, the ε₂ of the transitions between bands is already over 1 at 0.3 eV, the lowest energy that is looked at, so no onset is given. A clear window, in which it stays under 1 just above the plasmon, is looked for only where the plasmon lies under 5 eV.", "The absorption of a small sphere of it in water has no strong, clear peak between 0.5 and 5 eV, but rises to 70 μm² per μm³ by 5 eV. The sphere's plasmon needs ε₁ near −3.5 and a small ε₂.", "From 1.17 eV to 1.78 eV, ε₁ is negative for one polarisation and positive for another, and that is the widest of several such stretches. But to count as hyperbolic it has to be larger in size than ε₂ in both, and no such range is 0.05 eV wide. Within that stretch it comes nearest at 1.40 eV, where ε is −2.9 + 33i along a, 5.7 + 33i along b and 2.3 + 41i along c.", "The remaining notes are on the crystal's structure and ground state.", "The crystal lies 9 meV per atom above another structure of this formula, one from the Materials Project in space group P6_3/mmc."]}, "run_times": {"this_property": ["r²SCAN single point with independent-particle optics (8 atoms, 360 k-points, 180-point k-mesh for the optics, 97 bands, k·p interpolation between the k-points): 57 s on 4 vCPUs (AMD EPYC)."]}}